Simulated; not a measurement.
{"formula": "YNiIrGe2", "space_group": "P4/nmm", "property": "optical response and colour of a metal", "method": {"name": "r²SCAN", "program": "dft", "known_error": "In our tests on 21 metals, its reflectance near 633 nm missed the measured one by 4 percentage points in the median, but by 19 to 28 in copper, TiN and AuAl₂, and in an earlier test by 38 in VN."}, "notes": ["The spectrum is that of independent particles, without local fields or spin–orbit coupling. The free electrons' damping isn't calculated, but taken as 0.1 eV. The transitions between bands are smeared by 0.1 eV, and their lifetimes, which would smooth peaks and dips, are left out.", "A reflectance is a flat surface's at normal incidence, and the colour is that of its mirror reflection in daylight. They and ε are means over polarisations. The film is free-standing and has that mean ε, and the sunlight is AM1.5G. The sphere is far smaller than the wavelength, and a value for a range is a mean over photon energy.", "The lowest plasmon is taken as the first energy at which ε₁ rises through zero with an ε₂ under 2, or under 5 if that zero is sharp. The strongest peak of energy loss can lie far higher. Over 8 eV ε₁ often grazes zero, so the plasmon can be many eV wide, and another zero could have counted. Its energy hasn't been tested against measurement."], "values": {"unscreened_plasma_energy_of_free_electrons_eV": 4.15, "least_unscreened_plasma_energy_over_polarisations_eV": 2.73, "polarisation_of_plasmon_and_onset": "across c", "lowest_plasmon_eV": 18.45, "interband_onset_eV": null, "reflectance_percent": {"450 nm": 46, "550 nm": 50, "633 nm": 47, "650 nm": 48}, "permittivity_at_633_nm": {"ε1": 5.2, "ε2": 18}, "interband_ε2": {"0.5 eV": 68, "0.75 eV": 39, "1 eV": 23, "1.25 eV": 17, "1.5 eV": 15, "2 eV": 18, "3 eV": 13, "5 eV": 9.7}, "colour_CIELAB": {"L*": 76, "a*": -3, "b*": 3, "C*": 5}, "sunlight_absorbed_by_an_opaque_piece_percent": 46, "daylight_through_a_10_nm_film_percent": 25, "width_of_hyperbolic_range_eV": 0.0, "absorption_of_a_small_sphere_in_water_um2_per_um3": {"400 to 700 nm": 16, "700 to 1350 nm": 7.2}, "mean_interband_ε2_from_800_to_2500_nm": 30}, "structure": {"origin_choice": 2, "cell": {"a": 4.119, "c": 9.731}, "sites": [["Y", "2c", 0.25, 0.25, 0.2578], ["Ni", "2c", 0.25, 0.25, 0.6207], ["Ir", "2a", 0.75, 0.25, 0], ["Ge", "2b", 0.75, 0.25, 0.5], ["Ge", "2c", 0.25, 0.25, 0.8583]], "relaxed_in": "r²SCAN", "starting_structure": "a guess, made by putting other elements into another crystal's structure, and relaxing or resizing it with learned potentials"}, "ground_state": {"method": "r²SCAN", "program": "dft", "energy_above_hull_meV_per_atom": 0, "magnetic_order": "none"}, "notes_on_the_results": {"notes": ["The free electrons' plasma energy is 4.15 eV (4.7 across c and 2.7 along c). The plasmon is given for light polarised across c, where the crystal conducts best. That polarisation's ε₁ first rises through zero at 1.20 eV, but with an ε₂ of 14 that is too damped to count as a plasmon. The lowest zero that is sharp, or has little loss, is the plasmon at 18.45 eV.", "Up to 8 eV, the mean ε₂ of the transitions between bands has local peaks of 68 at 0.5 eV and 19 at 2.1 eV. For light polarised across c, the ε₂ of the transitions between bands is already over 1 at 0.3 eV, the lowest energy that is looked at, so no onset is given. A clear window, in which it stays under 1 just above the plasmon, is looked for only where the plasmon lies under 5 eV.", "At 633 nm, depending on the polarisation, it reflects 50% across c and 42% along c, a contrast of 8 points.", "The absorption of a small sphere of it in water has no strong, clear peak between 0.5 and 5 eV, but rises to 45 μm² per μm³ by 5 eV. The sphere's plasmon needs ε₁ near −3.5 and a small ε₂.", "From 5.33 eV to 6.23 eV, ε₁ is negative for one polarisation and positive for another, and that is the widest of several such stretches. But to count as hyperbolic it has to be larger in size than ε₂ in both, and no such range is 0.05 eV wide. Within that stretch it comes nearest at 5.80 eV, where ε is −1.3 + 8.7i across c and 0.84 + 8.3i along c."]}, "run_times": {"this_property": ["r²SCAN single point with independent-particle optics (10 atoms, 384 k-points, 192-point k-mesh for the optics, 156 bands, k·p interpolation between the k-points): 2.2 min on 4 vCPUs (AMD EPYC)."]}}